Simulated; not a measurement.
{"formula": "Hf2AuSb3", "space_group": "P-4m2", "property": "Mössbauer parameters", "of": {"nucleus": "121Sb"}, "method": {"name": "r²SCAN", "program": "dft", "known_error": "In our tests its isomer shifts missed 16 measured ones by 0.5 mm/s on average, and its quadrupole couplings missed 83 measured ones of various elements, three of them Sb's, by 10% in the median."}, "notes": ["The parameters are for atoms at rest. Velocities are for the γ ray of 37.13 keV. The coupling is eQVzz, for the ground level's tabulated quadrupole moment Q of −543 mb (Stone, IAEA, INDC(NDS)-0833, 2021). A site's number counts its element's sites in the structure's order.", "The isomer shift is against InSb, from the density at the nucleus by a straight line that is fitted to the measured shifts of 16 sites. In our tests that line put InSb itself at +0.47 mm/s, and not at zero. How well it ranks similar crystals hasn't been tested.", "Spin–orbit coupling is left out, which can move the gradients at and beside Hf, Au and Sb. In our tests it moved some heavy elements' by next to nothing, and Bi's in Bi₂Se₃ by over half.", "Where the asymmetry is near 1, the signs and Vzz's axis say little."], "structure": {"cell": {"a": 3.983, "c": 8.576}, "sites": [["Hf", "2g", 0, 0.5, 0.2681], ["Au", "1a", 0, 0, 0], ["Sb", "1b", 0.5, 0.5, 0], ["Sb", "2g", 0, 0.5, 0.6232]], "relaxed_in": "r²SCAN", "starting_structure": "a calculated one, made by putting other elements into a structure from the Materials Project or the Crystallography Open Database and relaxing it with the learned potential PET-OMat"}, "values": {"sites": {"Sb1": {"isomer_shift_mm_per_s": 0.7, "quadrupole_coupling_mm_per_s": 10.93, "Vzz_1e21_V_per_m2": -24.9, "asymmetry": 0, "Vzz_axis": "along c"}, "Sb2": {"isomer_shift_mm_per_s": 0.6, "quadrupole_coupling_mm_per_s": -2.56, "Vzz_1e21_V_per_m2": 5.84, "asymmetry": 0.82, "Vzz_axis": "along c (towards a neighbouring Hf)"}}, "mean_isomer_shift_mm_per_s": 0.64}, "ground_state": {"method": "r²SCAN", "program": "dft", "energy_above_hull_meV_per_atom": 29, "magnetic_order": "none"}, "notes_on_the_results": {"notes": ["By Löwdin's projections, Sb1's valence shell holds 1.62 s and 3.62 p electrons, of which the p orbital along the axis of Vzz holds 1.30 electrons, and the two across it 1.16 each on average; Sb2's valence shell holds 1.58 s and 3.61 p electrons, of which the p orbital along the axis of Vzz holds 1.18 electrons, and the two across it 1.21 each on average. These counts move charge from anions to cations, so they compare only between sites with like neighbours, and to about 0.03 electron. In our tests an imbalance of under 0.2 electron followed the gradient poorly. In a few test crystals an s electron was worth about −19 mm/s of shift, and a p electron +1."]}, "run_times": {"this_property": ["r²SCAN single point with electric field gradients (6 atoms, 2,890 k-points): 23 s on 16 vCPUs (AMD EPYC).", "r²SCAN single point with electric field gradients (6 atoms, 1,280 k-points): 39 s on 4 vCPUs (AMD EPYC).", "r²SCAN single point (6 atoms, 648 k-points): 31 s on 4 vCPUs (AMD EPYC).", "Together these used 11 vCPU-minutes."]}}